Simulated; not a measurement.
{"formula": "Hg3BeSe4", "space_group": "I-42m", "property": "Seebeck coefficient against doping and temperature", "of": {"carriers": "electrons"}, "method": {"name": "Boltzmann equation at a constant relaxation time, on r²SCAN's bands with spin–orbit coupling and without rVV10", "program": "The DFT code and BoltzTraP2 26.3.1", "known_error": "In our tests on 18 doped crystals with gaps under 1 eV in r²SCAN, it missed 76 measured coefficients by 24 μV/K in the median, and nine in ten by under 100."}, "notes": ["BoltzTraP2 interpolated the bands from 126 k-points that symmetry leaves distinct, and misses further points near the edges by about 1 meV.", "The undoped values hang on the gap, and the coefficient above all on the assumption that electrons and holes have the same relaxation time. At 300 K they hold only for a perfect crystal, since a real one's defects can outnumber so few carriers.", "Each mass is that of one parabolic band with as many electrons and the same conductivity or Seebeck coefficient. Those are of the electrons alone, and count the undoped crystal's own among them.", "The values without an axis are for grains of all orientations side by side.", "While one sign of carrier conducts, the coefficient depends on how the relaxation time changes with energy, and not on its length. The second set of values has scattering in proportion to the density of states, which in doped crystals missed measurements by more, nearly always falling short, and sometimes had the wrong sign.", "Doping only moves the Fermi level in the static crystal's bands, which is crude at 10²¹ per cm³. Phonon drag and polarons are left out, and whether the crystal can be so doped or so heated isn't calculated."], "caution": "Some of these results are doubtful; see the notes after them.", "structure": {"cell": {"a": 5.894, "c": 11.666}, "sites": [["Hg", "2a", 0, 0, 0], ["Hg", "4d", 0, 0.5, 0.25], ["Be", "2b", 0, 0, 0.5], ["Se", "8i", 0.2191, 0.2191, 0.3886]], "relaxed_in": "r²SCAN+rVV10", "starting_structure": "a calculated one from the Alexandria database"}, "values": {"net_doping_per_cm3": [1e+18, 1e+19, 1e+20, 1e+21], "seebeck_coefficient_microvolt_per_K": {"300 K": [-125, -44, null, null], "600 K": [-185, -88, null, null], "900 K": [-140, -124, null, null]}, "seebeck_coefficient_with_scattering_by_density_of_states_microvolt_per_K": {"300 K": [-64, -6, null, null], "600 K": [-120, -20, null, null], "900 K": [-103, -43, null, null]}, "seebeck_coefficient_by_axis_microvolt_per_K": {"a": {"300 K": [-124, -44, null, null], "600 K": [-184, -87, null, null], "900 K": [-144, -123, null, null]}, "c": {"300 K": [-127, -46, null, null], "600 K": [-185, -91, null, null], "900 K": [-130, -126, null, null]}}, "conductivity_over_relaxation_time_1e18_per_ohm_m_s": {"300 K": [0.47, 2.9, null, null], "600 K": [0.48, 2.7, null, null], "900 K": [1.1, 2.6, null, null]}, "conductivity_over_relaxation_time_by_axis_1e18_per_ohm_m_s": {"a": {"300 K": [0.52, 3.1, null, null], "600 K": [0.53, 2.9, null, null], "900 K": [1.1, 2.8, null, null]}, "c": {"300 K": [0.37, 2.4, null, null], "600 K": [0.39, 2.3, null, null], "900 K": [0.89, 2.2, null, null]}}, "undoped_seebeck_coefficient_microvolt_per_K": {"300 K": -354, "600 K": -184, "900 K": -131}, "undoped_seebeck_coefficient_with_scattering_by_density_of_states_microvolt_per_K": {"300 K": -378, "600 K": -173, "900 K": -113}, "undoped_seebeck_coefficient_by_axis_microvolt_per_K": {"a": {"300 K": -358, "600 K": -189, "900 K": -136}, "c": {"300 K": -345, "600 K": -171, "900 K": -117}}, "undoped_conductivity_over_relaxation_time_1e18_per_ohm_m_s": {"300 K": 0.0087, "600 K": 0.26, "900 K": 0.95}, "undoped_conductivity_over_relaxation_time_by_axis_1e18_per_ohm_m_s": {"a": {"300 K": 0.0096, "600 K": 0.28, "900 K": 1.0}, "c": {"300 K": 0.0068, "600 K": 0.21, "900 K": 0.8}}, "undoped_carriers_of_each_sign_per_cm3": {"300 K": 1.4e+16, "600 K": 5.8e+17, "900 K": 2.8e+18}, "fermi_level_above_the_conduction_band_bottom_eV": {"300 K": [0.07, 0.25, null, null], "600 K": [0.04, 0.23, null, null], "900 K": [0.07, 0.21, null, null]}, "conductivity_mass_in_electron_masses": {"300 K": [0.06, 0.098, null, null], "600 K": [0.073, 0.1, null, null], "900 K": [0.095, 0.11, null, null]}, "seebeck_mass_in_electron_masses": {"300 K": [0.047, 0.069, null, null], "600 K": [0.055, 0.072, null, null], "900 K": [0.067, 0.078, null, null]}, "highest_power_factor_over_relaxation_time_1e10_W_per_m_K2_s": {"300 K": 0.73, "600 K": 2.2, "900 K": 4.2}, "doping_at_that_power_factor_per_cm3": {"300 K": 9e+17, "600 K": 6e+18, "900 K": 3e+19}, "seebeck_coefficient_at_that_power_factor_microvolt_per_K": {"300 K": -131, "600 K": -110, "900 K": -91}, "with_a_coefficient_of_at_least_100_microvolt_per_K": {"highest_power_factor_over_relaxation_time_1e10_W_per_m_K2_s": {"900 K": 4.2}, "doping_at_that_power_factor_per_cm3": {"900 K": 2e+19}, "seebeck_coefficient_at_that_power_factor_microvolt_per_K": {"900 K": -101}}, "gap_of_these_bands_eV": 0.24}, "ground_state": {"method": "r²SCAN+rVV10", "program": "dft", "energy_above_hull_meV_per_atom": 38, "magnetic_order": "none"}, "notes_on_the_results": {"notes": ["The undoped crystal's own electrons and holes change the coefficient by 10 μV/K or more up to 10¹⁸ per cm³ at 600 K and up to 10¹⁸ at 900 K, and the second set's often at heavier doping and lower temperature too. Those values hang on the gap, and on giving electrons and holes the same relaxation time. r²SCAN usually makes a gap too narrow. HSE06 gives these bands a gap of 0.71 eV.", "The bands have a gap of 0.24 eV, against a gap of 0.33 eV without spin–orbit coupling.", "Within 0.3 eV of their bottom, the conduction bands have minima at Γ (one valley).", "A null Seebeck coefficient at one doping is where the Fermi level would lie over 0.5 eV beyond the gap, which wasn't calculated.", "The highest power factor is sought among the dopings of 10¹⁷ to 10²¹ per cm³ that give the coefficient the carriers' own sign, and leave the Fermi level within 0.5 eV of the gap. At 900 K its coefficient is under 100 μV/K in size, so the carriers' own conduction of heat would leave a poor thermoelectric.", "The remaining notes are on the crystal's structure and ground state.", "In r²SCAN+rVV10, a gap as narrow as this crystal's is often half the real one, or less."]}, "run_times": {"this_property": ["r²SCAN single point, 2 runs (8 atoms): 8 s (200 k-points) and 11 s (75 k-points) on 4 vCPUs.", "r²SCAN single point with band energies, 3 runs (8 atoms, 147 k-points): from 15 s to 18 s (both of those: bands at 3 k-points) on 4 vCPUs (Intel Xeon), summing to 49 s.", "r²SCAN+SOC single point with band energies, 2 runs (8 atoms, 5×5×5 k-mesh): 28 s (bands at 12 k-points) and 73 s (bands at 27 k-points) on 4 vCPUs (Intel Xeon 6975P-C).", "r²SCAN+SOC single point with band energies, 2 runs (8 atoms, 5×5×5 k-mesh): 15 s (bands at 38 k-points) and 20 s (bands at 77 k-points) on 16 vCPUs (AMD EPYC).", "BoltzTraP2, band interpolation and Boltzmann transport (8 atoms, 10 bands, 126 irreducible k-points): 8 s on 4 vCPUs (AMD EPYC).", "BoltzTraP2, band interpolation and search for valleys (8 atoms, 10 bands, 126 irreducible k-points): 10 s on 4 vCPUs (AMD EPYC).", "Together these used 22 vCPU-minutes."]}}